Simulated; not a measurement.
{"formula": "YMg6Hf", "space_group": "Cmmm", "property": "Bader charges", "method": {"name": "r²SCAN, with Bader's analysis of the density", "program": "our DFT code", "known_error": "In our tests on over 100 crystals, our DFT code's and VASP's mean charges of an element differed by 0.01 e in the median, and by about 0.3 e at most, in perchlorates, where our DFT code's match a calculation with all the electrons."}, "notes": ["Sites are numbered by element in the order of the structure's list, and are given only where an element's atoms differ by 0.05 e or more.", "A Bader charge is not an oxidation state: in a salt it's usually smaller, and in an alloy it also counts how the atoms share the space.", "Our own script averages the atoms' charges, and gives any maximum of the density on a bond between two like atoms of a non-metal or metalloid to those atoms.", "Electrons between the atoms, as in an electride, count as an atom's unless the density has a maximum there.", "The values leave out spin–orbit coupling."], "caution": "The crystal's structure or ground state is in some doubt; see the notes after the results.", "values": {"mean_charges_e": {"Y": 1.0, "Mg": 0.67, "Hf": -5.03}, "charges_of_unlike_sites_e": {"Mg1": 0.79, "Mg2": 0.73, "Mg3": 0.5}, "mean_basin_volumes_Å3": {"Y": 22.1, "Mg": 15.1, "Hf": 73.8}}, "structure": {"cell": {"a": 7.794, "b": 9.788, "c": 4.882}, "sites": [["Y", "2a", 0, 0, 0], ["Mg", "4e", 0.25, 0.25, 0], ["Mg", "4h", 0.2595, 0, 0.5], ["Mg", "4j", 0, 0.2563, 0.5], ["Hf", "2b", 0.5, 0, 0]], "relaxed_in": "r²SCAN", "starting_structure": "a calculated one from the Alexandria database"}, "ground_state": {"method": "r²SCAN", "program": "our DFT code", "energy_above_hull_meV_per_atom": 94, "magnetic_order": "none"}, "notes_on_the_results": {"notes": ["The remaining notes are on the crystal's structure and ground state.", "Learned potentials relaxed some other structures of this formula and put them higher, and DFT didn't calculate them, so one may still be lower."]}, "run_times": {"this_property": ["Our DFT code, r²SCAN single point with Bader charges (8 atoms, 480 k-points): 67 s on 4 vCPUs (Intel Xeon)."]}}